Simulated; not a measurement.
{"material": "amorphous Nb₁O₁.₈₂N₀.₄₅ on monolayer MoSe₂", "family": "amorphous insulators on monolayer channels", "design": {"channel": "MoSe2", "host": "Nb", "guest": null, "share": 0.1, "nitrogen": 0.2}, "what": "one periodic stack of amorphous Nb₁O₁.₈₂N₀.₄₅ and monolayer MoSe₂, with two interfaces", "formula": "Mo12Nb37H8N17O71Se24", "method": "A stack is periodic, with one perfect trigonal prismatic sheet of 12 formula units between the two faces of a film of the insulator. The film was melted and quenched alone by the learned potential PET-MAD, with every mass set to 25 u, and four hydrogens on each face, which extra anions balance (two H₂O in an oxide). Restraints kept it within 21 Å, the anions apart, and each hydrogen on an anion near its face. That potential, with D3's dispersion, laid the sheet on the film and set the stack's height. Then r²SCAN+rVV10 relaxed its atoms for up to about eight steps at Γ, and r²SCAN at one other k-point lined up the sheet and the film's middle by the potentials at their atoms. The insulator's edges are medians over 6 cells of the glass alone, which PET-MAD quenched and r²SCAN relaxed. They are from PBE0 with 1/ε∞ of exact exchange, in one snapshot of PET-MAD's zero-point and 300 K vibrations. The sheet is cut from the 2H crystal, as r²SCAN+rVV10 relaxes that. Its edges are the free sheet's in HSE06, each moved as spin–orbit coupling moves r²SCAN's. The code is our DFT code, but for the crystal, the spin–orbit shifts and the glass's ε∞, which are VASP's.", "check_against_measurements": {"summary": "This method failed its check, against 20 barriers for holes by photoemission on MoS₂ and WS₂ of one or more layers. A change of insulator was 1.31 eV off (root mean square), where 0.5 was allowed and predicting no change gives 1.28. The values were 1.0 eV off, and the worst, one each of TiO₂ and ZnO, 2.5 eV. Three changes of channel on silica were 0.95 eV off, against 0.57. Six conduction edges by internal photoemission were from 0.4 eV too low to 1.4 eV too high. These figures are from before hydrogen was tethered to the anions in the melt. The channel's gap, which the barrier for electrons subtracts, is unchecked, as are the density, the permittivity and the bonds.", "properties": {}}, "caveats": ["The barriers rest on the dipoles of the film's faces, which the potential and the assumed amount of hydrogen set, and the standard errors leave that out. The potential feels no long-range field, and nothing keeps a film unpolarised. So a stack's barriers are for the film's middle, between faces whose own can differ by 2 eV. An insulator that is grown on a sheet may meet it quite differently, and its screening of the sheet's gap isn't included.", "A stack has a gap if r²SCAN gives it over 0.3 eV at its one k-point. The others are averaged in, and the mean is unsound if they are the majority.", "By our own rule, a cell is partly crystallised if its cations' strongest Bragg peak is over half a perfect crystal's. Glassy ones have 0.15 to 0.4 of it, and some lie between.", "The hybrid's gaps of these glasses can miss those of real films by about 2 eV either way. Silica's is 9.9 eV against a measured 8.9 (Afanas'ev and Stesmans, 2000).", "The quick quench leaves defects in some films, such as molecules of water, or silicon with under four anions."], "this_stack": {"electron_barrier_ev": -0.532, "hole_barrier_ev": 2.476, "r2scan_gap_at_one_k_point_ev": 1.104}, "mean_of_all_stacks": {"electron_barrier_ev": -0.264, "hole_barrier_ev": 2.208, "percent_with_a_gap": 93.75}, "partly_crystallised": false, "strongest_bragg_peak_of_the_cations": 0.349, "closest_pair_across_without_hydrogen": {"atoms": "Se–O", "angstrom": 2.9}, "hydrogens_on_no_anion": 0, "oxygens_with_two_or_more_hydrogens": 1, "quench_ps": 14.7, "structure_from_learned_potential": {"lattice_angstrom": [[11.46, 0.0, 0.0], [-5.73, 9.924, 0.0], [0.0, 0.0, 24.86]], "sites_fractional": [["Mo", 0.1851, 0.6789, 0.0681], ["Se", 0.8525, 0.3461, 0.0013], ["Se", 0.8521, 0.3458, 0.135], ["Mo", 0.3525, 0.0124, 0.0675], ["Se", 0.0182, 0.6784, 0.0015], ["Se", 0.0184, 0.6785, 0.1349], ["Mo", 0.1857, 0.1797, 0.0677], ["Se", 0.8506, 0.8434, 0.003], ["Se", 0.8518, 0.8444, 0.136], ["Mo", 0.3524, 0.5129, 0.0677], ["Se", 0.018, 0.1775, 0.0017], ["Se", 0.0199, 0.1799, 0.1348], ["Mo", 0.5185, 0.8451, 0.0687], ["Se", 0.1849, 0.5123, 0.0013], ["Se", 0.1857, 0.5125, 0.1344], ["Mo", 0.5194, 0.346, 0.0672], ["Se", 0.1841, 0.0111, 0.0012], ["Se", 0.1844, 0.0126, 0.1331], ["Mo", 0.6846, 0.6781, 0.0691], ["Se", 0.352, 0.3463, 0.0007], ["Se", 0.3528, 0.346, 0.1338], ["Mo", 0.8528, 0.0113, 0.0693], ["Se", 0.5197, 0.68, 0.0018], ["Se", 0.5175, 0.6782, 0.1353], ["Mo", 0.686, 0.1802, 0.0683], ["Se", 0.3523, 0.845, 0.0013], ["Se", 0.3515, 0.8461, 0.1345], ["Mo", 0.8519, 0.5121, 0.0684], ["Se", 0.5194, 0.1785, 0.0007], ["Se", 0.5191, 0.1801, 0.1336], ["Mo", 0.0175, 0.8439, 0.0684], ["Se", 0.6866, 0.514, 0.0013], ["Se", 0.6842, 0.5106, 0.1349], ["Mo", 0.0185, 0.3456, 0.068], ["Se", 0.6878, 0.0132, 0.0038], ["Se", 0.6852, 0.0124, 0.1354], ["O", 0.5791, 0.0494, 0.7304], ["Nb", 0.8575, 0.7903, 0.4145], ["O", 0.5957, 0.4483, 0.6208], ["Nb", 0.5892, 0.8357, 0.6019], ["O", 0.81, 0.7696, 0.769], ["N", 0.2841, 0.8087, 0.3056], ["O", 0.0361, 0.5546, 0.4796], ["O", 0.7325, 0.3581, 0.3117], ["O", 0.3663, 0.4208, 0.6747], ["Nb", 0.1802, 0.1212, 0.5651], ["O", 0.2103, 0.199, 0.7424], ["Nb", 0.7058, 0.6064, 0.8045], ["O", 0.3331, 0.9447, 0.7388], ["Nb", 0.544, 0.2486, 0.6134], ["O", 0.8973, 0.1861, 0.8833], ["Nb", 0.3172, 0.9108, 0.594], ["O", 0.1576, 0.1711, 0.2437], ["O", 0.106, 0.9304, 0.7277], ["N", 0.3988, 0.73, 0.7798], ["O", 0.0685, 0.3375, 0.7765], ["O", 0.2035, 0.7892, 0.3995], ["O", 0.3581, 0.1292, 0.4359], ["O", 0.2582, 0.019, 0.352], ["Nb", 0.4618, 0.0968, 0.4825], ["Nb", 0.1028, 0.7866, 0.3211], ["N", 0.6093, 0.9213, 0.884], ["N", 0.4167, 0.9233, 0.4567], ["O", 0.5861, 0.5145, 0.7467], ["O", 0.0495, 0.465, 0.8552], ["N", 0.8219, 0.1761, 0.3686], ["O", 0.595, 0.4273, 0.3799], ["Nb", 0.2313, 0.5475, 0.8157], ["O", 0.9444, 0.004, 0.6866], ["O", 0.6795, 0.2766, 0.6614], ["O", 0.3638, 0.2672, 0.5833], ["O", 0.4319, 0.2841, 0.2891], ["O", 0.0451, 0.9393, 0.4061], ["O", 0.2648, 0.7732, 0.5432], ["Nb", 0.1892, 0.1125, 0.4106], ["Nb", 0.4286, 0.3848, 0.3448], ["O", 0.538, 0.3227, 0.4928], ["O", 0.1757, 0.1268, 0.4918], ["O", 0.7627, 0.2732, 0.8001], ["O", 0.8389, 0.5502, 0.824], ["Nb", 0.4009, 0.4546, 0.5933], ["Nb", 0.7166, 0.6455, 0.6114], ["O", 0.875, 0.9178, 0.4777], ["Nb", 0.7551, 0.2257, 0.5252], ["O", 0.7366, 0.7916, 0.5635], ["Nb", 0.8876, 0.5944, 0.5033], ["N", 0.4095, 0.0947, 0.6464], ["O", 0.9247, 0.0463, 0.7861], ["O", 0.4687, 0.5564, 0.3227], ["O", 0.7413, 0.6735, 0.3507], ["O", 0.7961, 0.4026, 0.5206], ["O", 0.4602, 0.8852, 0.6272], ["Nb", 0.8074, 0.0106, 0.8546], ["O", 0.975, 0.6894, 0.6866], ["O", 0.2958, 0.6356, 0.4593], ["O", 0.8729, 0.9268, 0.8891], ["O", 0.2321, 0.2225, 0.3464], ["O", 0.8561, 0.6333, 0.5751], ["N", 0.24, 0.4334, 0.5708], ["O", 0.821, 0.4313, 0.4049], ["N", 0.7626, 0.6199, 0.4622], ["O", 0.1792, 0.0714, 0.6453], ["Nb", 0.8625, 0.0737, 0.4169], ["Nb", 0.3982, 0.3837, 0.7418], ["O", 0.0457, 0.1665, 0.4163], ["N", 0.9549, 0.6048, 0.2944], ["N", 0.8002, 0.7623, 0.6673], ["Nb", 0.3976, 0.9125, 0.3701], ["O", 0.2681, 0.713, 0.6881], ["Nb", 0.5145, 0.75, 0.8458], ["Nb", 0.6107, 0.7507, 0.3393], ["Nb", 0.7791, 0.8953, 0.7275], ["O", 0.6511, 0.1855, 0.4532], ["Nb", 0.545, 0.4665, 0.4618], ["N", 0.3364, 0.6263, 0.8753], ["Nb", 0.0389, 0.192, 0.7386], ["N", 0.9088, 0.428, 0.7225], ["N", 0.7804, 0.8975, 0.3828], ["O", 0.5512, 0.3818, 0.8409], ["O", 0.0701, 0.5171, 0.6274], ["Nb", 0.9236, 0.4532, 0.8013], ["Nb", 0.472, 0.7568, 0.4558], ["O", 0.0446, 0.7733, 0.4925], ["N", 0.0995, 0.9033, 0.2713], ["O", 0.6114, 0.8489, 0.6905], ["O", 0.0824, 0.2889, 0.6688], ["Nb", 0.7329, 0.2128, 0.7255], ["O", 0.5325, 0.6472, 0.6199], ["Nb", 0.8747, 0.9803, 0.5464], ["O", 0.5326, 0.0911, 0.3547], ["O", 0.4401, 0.2373, 0.7406], ["N", 0.5791, 0.1459, 0.5565], ["Nb", 0.1792, 0.7265, 0.4722], ["O", 0.5572, 0.6632, 0.4347], ["O", 0.3278, 0.4546, 0.792], ["Nb", 0.0677, 0.3587, 0.6055], ["O", 0.0355, 0.1633, 0.5678], ["Nb", 0.0137, 0.878, 0.6638], ["O", 0.1595, 0.8453, 0.6279], ["O", 0.7499, 0.002, 0.5946], ["O", 0.377, 0.3753, 0.4242], ["O", 0.8165, 0.1011, 0.4929], ["O", 0.8875, 0.2751, 0.5786], ["O", 0.3642, 0.0655, 0.2347], ["N", 0.6122, 0.6519, 0.8513], ["O", 0.637, 0.8206, 0.2766], ["Nb", 0.06, 0.5933, 0.6957], ["Nb", 0.2449, 0.0894, 0.2821], ["Nb", 0.4271, 0.8446, 0.7208], ["O", 0.8369, 0.1354, 0.7134], ["O", 0.9545, 0.7026, 0.3822], ["O", 0.3062, 0.029, 0.5413], ["Nb", 0.7092, 0.2456, 0.3727], ["O", 0.6806, 0.8942, 0.7923], ["Nb", 0.8031, 0.5319, 0.3484], ["N", 0.4998, 0.8233, 0.3775], ["O", 0.5313, 0.8175, 0.5305], ["O", 0.1138, 0.6089, 0.7737], ["O", 0.5042, 0.5234, 0.5287], ["Nb", 0.2952, 0.074, 0.7103], ["O", 0.0051, 0.936, 0.5781], ["H", 0.9499, 0.5571, 0.2593], ["H", 0.3293, 0.8422, 0.2692], ["H", 0.3208, 0.9812, 0.2155], ["H", 0.1187, 0.2157, 0.2633], ["H", 0.5725, 0.3104, 0.8374], ["H", 0.9508, 0.283, 0.8774], ["H", 0.5766, 0.9523, 0.9158], ["H", 0.5268, 0.3845, 0.8779]]}, "structure_after_r2scan": {"lattice_angstrom": [[11.46, 0.0, 0.0], [-5.73, 9.924, 0.0], [0.0, 0.0, 24.86]], "sites_fractional": [["Mo", 0.2046, 0.6946, 0.0691], ["Se", 0.8714, 0.3621, 0.0016], ["Se", 0.8721, 0.3617, 0.1359], ["Mo", 0.3722, 0.0291, 0.0689], ["Se", 0.0381, 0.695, 0.0023], ["Se", 0.0382, 0.6943, 0.1363], ["Mo", 0.2053, 0.196, 0.0688], ["Se", 0.8711, 0.86, 0.0039], ["Se", 0.8723, 0.8617, 0.1374], ["Mo", 0.372, 0.529, 0.0689], ["Se", 0.0382, 0.194, 0.0022], ["Se", 0.0383, 0.1965, 0.1351], ["Mo", 0.5386, 0.8616, 0.0698], ["Se", 0.2054, 0.529, 0.0018], ["Se", 0.2047, 0.5278, 0.1357], ["Mo", 0.5386, 0.3618, 0.0689], ["Se", 0.2042, 0.0279, 0.0022], ["Se", 0.2044, 0.0291, 0.1348], ["Mo", 0.7049, 0.695, 0.0704], ["Se", 0.3722, 0.3625, 0.0019], ["Se", 0.3723, 0.3624, 0.1357], ["Mo", 0.8722, 0.0277, 0.0698], ["Se", 0.54, 0.6958, 0.0027], ["Se", 0.5374, 0.6945, 0.1368], ["Mo", 0.7055, 0.1957, 0.069], ["Se", 0.372, 0.8616, 0.0025], ["Se", 0.3708, 0.8618, 0.136], ["Mo", 0.8719, 0.5282, 0.0692], ["Se", 0.5388, 0.1954, 0.0019], ["Se", 0.5393, 0.196, 0.1357], ["Mo", 0.0378, 0.8608, 0.0696], ["Se", 0.7054, 0.5295, 0.0026], ["Se", 0.7048, 0.5272, 0.1364], ["Mo", 0.0382, 0.3621, 0.0684], ["Se", 0.7066, 0.0286, 0.0035], ["Se", 0.7054, 0.029, 0.1365], ["O", 0.5741, 0.0376, 0.7286], ["Nb", 0.8492, 0.8001, 0.4159], ["O", 0.5876, 0.4339, 0.6203], ["Nb", 0.5782, 0.8159, 0.5998], ["O", 0.8106, 0.764, 0.7657], ["N", 0.2601, 0.8176, 0.3144], ["O", 0.0386, 0.5587, 0.4628], ["O", 0.7353, 0.3695, 0.3205], ["O", 0.3549, 0.4206, 0.6722], ["Nb", 0.1689, 0.1427, 0.5707], ["O", 0.2161, 0.1887, 0.7469], ["Nb", 0.705, 0.6003, 0.7995], ["O", 0.3362, 0.9559, 0.7541], ["Nb", 0.527, 0.2239, 0.6242], ["O", 0.8941, 0.1739, 0.8856], ["Nb", 0.2847, 0.865, 0.6005], ["O", 0.1736, 0.187, 0.2357], ["O", 0.1021, 0.9109, 0.7235], ["N", 0.3894, 0.7242, 0.7702], ["O", 0.0684, 0.3274, 0.7794], ["O", 0.2053, 0.8235, 0.4077], ["O", 0.3455, 0.1145, 0.4444], ["O", 0.273, 0.0501, 0.3538], ["Nb", 0.4566, 0.0884, 0.4889], ["Nb", 0.0907, 0.8155, 0.3355], ["N", 0.5976, 0.9057, 0.8814], ["N", 0.4255, 0.9207, 0.4582], ["O", 0.5866, 0.5166, 0.74], ["O", 0.0518, 0.467, 0.8529], ["N", 0.833, 0.1989, 0.377], ["O", 0.5849, 0.4473, 0.3752], ["Nb", 0.2297, 0.5392, 0.8097], ["O", 0.9472, 0.9995, 0.6902], ["O", 0.6723, 0.2587, 0.6665], ["O", 0.3717, 0.248, 0.5858], ["O", 0.4353, 0.3038, 0.2853], ["O", 0.0416, 0.9336, 0.3944], ["O", 0.2509, 0.7376, 0.5468], ["Nb", 0.2021, 0.1295, 0.4075], ["Nb", 0.4146, 0.3938, 0.3387], ["O", 0.5468, 0.329, 0.4838], ["O", 0.17, 0.1129, 0.5008], ["O", 0.7609, 0.2635, 0.8025], ["O", 0.836, 0.5404, 0.8206], ["Nb", 0.4059, 0.4328, 0.591], ["Nb", 0.7156, 0.6308, 0.6064], ["O", 0.884, 0.9239, 0.4766], ["Nb", 0.7553, 0.2255, 0.5302], ["O", 0.7282, 0.7812, 0.5596], ["Nb", 0.8784, 0.5786, 0.4849], ["N", 0.3904, 0.0464, 0.6496], ["O", 0.9301, 0.0378, 0.7922], ["O", 0.4617, 0.5683, 0.3176], ["O", 0.7492, 0.696, 0.3484], ["O", 0.8205, 0.404, 0.518], ["O", 0.4433, 0.8466, 0.6297], ["Nb", 0.8005, 0.9981, 0.857], ["O", 0.9588, 0.6683, 0.6816], ["O", 0.287, 0.634, 0.4557], ["O", 0.8579, 0.906, 0.8899], ["O", 0.2202, 0.2271, 0.3401], ["O", 0.8323, 0.6097, 0.5627], ["N", 0.2211, 0.3574, 0.5735], ["O", 0.8007, 0.4385, 0.4156], ["N", 0.7437, 0.6236, 0.4589], ["O", 0.1755, 0.0682, 0.6451], ["Nb", 0.8652, 0.0824, 0.4201], ["Nb", 0.4015, 0.3825, 0.7356], ["O", 0.0509, 0.1613, 0.42], ["N", 0.9474, 0.6338, 0.3027], ["N", 0.8005, 0.7567, 0.6612], ["Nb", 0.3954, 0.9211, 0.3725], ["O", 0.2412, 0.7586, 0.6813], ["Nb", 0.5099, 0.7443, 0.838], ["Nb", 0.6044, 0.7587, 0.3363], ["Nb", 0.7754, 0.8902, 0.7256], ["O", 0.6518, 0.1804, 0.4595], ["Nb", 0.5388, 0.4662, 0.4557], ["N", 0.335, 0.6197, 0.8682], ["Nb", 0.0418, 0.1762, 0.745], ["N", 0.8987, 0.4083, 0.7214], ["N", 0.7675, 0.9079, 0.387], ["O", 0.5468, 0.37, 0.8318], ["O", 0.0947, 0.5119, 0.6304], ["Nb", 0.922, 0.4443, 0.8013], ["Nb", 0.4625, 0.7529, 0.4524], ["O", 0.0323, 0.7567, 0.4985], ["N", 0.0886, 0.9224, 0.2793], ["O", 0.6177, 0.84, 0.687], ["O", 0.0689, 0.2697, 0.6743], ["Nb", 0.7356, 0.2028, 0.7288], ["O", 0.5288, 0.627, 0.6154], ["Nb", 0.8592, 0.9713, 0.5465], ["O", 0.5372, 0.0998, 0.36], ["O", 0.4461, 0.2426, 0.7188], ["N", 0.5818, 0.1618, 0.5618], ["Nb", 0.1769, 0.7307, 0.4748], ["O", 0.5386, 0.6512, 0.4285], ["O", 0.3287, 0.4481, 0.7874], ["Nb", 0.0562, 0.3353, 0.6106], ["O", 0.0018, 0.1561, 0.5695], ["Nb", 0.0042, 0.8675, 0.6594], ["O", 0.1116, 0.8231, 0.6111], ["O", 0.7301, 0.9906, 0.5924], ["O", 0.3585, 0.3448, 0.4192], ["O", 0.8139, 0.0989, 0.4959], ["O", 0.8748, 0.2727, 0.5902], ["O", 0.3686, 0.0652, 0.2413], ["N", 0.6067, 0.6444, 0.8438], ["O", 0.6393, 0.8376, 0.2755], ["Nb", 0.0467, 0.5783, 0.6934], ["Nb", 0.2421, 0.0976, 0.2791], ["Nb", 0.4139, 0.8559, 0.7186], ["O", 0.832, 0.1162, 0.7198], ["O", 0.9412, 0.6882, 0.3974], ["O", 0.3193, 0.995, 0.5444], ["Nb", 0.7081, 0.2529, 0.381], ["O", 0.68, 0.8891, 0.7911], ["Nb", 0.7943, 0.5428, 0.3521], ["N", 0.4857, 0.82, 0.373], ["O", 0.5177, 0.7988, 0.5295], ["O", 0.1083, 0.5985, 0.768], ["O", 0.479, 0.505, 0.523], ["Nb", 0.2861, 0.059, 0.7108], ["O", 0.9922, 0.9443, 0.5812], ["H", 0.9469, 0.6112, 0.2631], ["H", 0.2931, 0.8298, 0.2756], ["H", 0.342, 0.9871, 0.2187], ["H", 0.1199, 0.2265, 0.2456], ["H", 0.5812, 0.3083, 0.8344], ["H", 0.9536, 0.2703, 0.8823], ["H", 0.5683, 0.9126, 0.9194], ["H", 0.5164, 0.377, 0.8673]]}, "definitions": "The barrier for holes is the channel's valence edge less the insulator's, and that for electrons is the insulator's conduction edge less the channel's. By our own rule, the glass's valence edge passes over one filled level for every 20 anions, which in oxides usually puts it 0.2 to 0.7 eV under the highest, and with nitrogen can put it further. Its conduction edge passes over up to as many empty levels that are spread over fewer than ten atoms.", "run_times": ["r²SCAN and HSE06 on the channel in our DFT code, 2 runs (3 to 12 atoms): 10 to 58 s each on 16 vCPUs (AMD EPYC).", "melt, quench and vibrations of the glass with PET-MAD, 6 runs (101 atoms): 862 to 1,415 s each on 4 vCPUs (AMD EPYC, Intel Xeon).", "r²SCAN relaxation of the glass in our DFT code, 6 runs (101 atoms): 266 to 658 s each on 16 vCPUs (AMD EPYC).", "levels of the glass in our DFT code, once with HSE06 and twice with dielectric-dependent PBE0, 6 runs (101 atoms): 251 to 495 s each on 16 vCPUs (AMD EPYC, Intel Xeon).", "melt and quench of the film with PET-MAD, 16 runs (133 atoms): 826 to 2,323 s each on 4 vCPUs (AMD EPYC, Intel Xeon).", "relaxation of the sheet on the film with PET-MAD and D3, 16 runs (169 atoms): 277 to 820 s each on 4 vCPUs (AMD EPYC, Intel Xeon).", "r²SCAN+rVV10 relaxation of the stack in our DFT code, 16 runs (169 atoms): 82 to 220 s each on 16 vCPUs (AMD EPYC)."]}